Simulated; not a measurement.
{"material": "amorphous SiO₂/largely crystalline HfO₂ with an oxide layer of 50% Pr and 50% W", "family": "dipole layers between amorphous silica and largely crystalline hafnia", "design": {"dopant": "Pr", "codopant": "W", "share": 50}, "added_cations_1e14_per_cm2": {"Pr": 3.63, "W": 3.63}, "method": "Learned potentials made this structure. NEP89 quenched the two films, and PET-MAD relaxed them, and then, with every mass set to 25 u, melted the middle of the stack at 5000 K, held it at 3200 K for 4.5 ps, cooled it to 1400 K in 9 ps and then to 100 K, and relaxed it. r²SCAN in our DFT code at 500 eV (PAW, Γ point, dipole correction) then relaxed it for up to 12 steps, towards 0.12 eV/Å. Atoms tagged 0 stayed where the potentials put them, and those tagged 2 moved as one body. The undoped stacks' and crystalline oxides' values were calculated beforehand in our DFT code, with the same PAW files. A threshold shift is the vacuum step of a blank, which is the same stack with a layer of HfO₂, less this stack's. The learned potential is poor for open 4f shells, so it melted La in place of Pr, and only the DFT relaxation tells the two apart. There Pr is trivalent, with its 4f electrons held in the core, so their levels are left out of the gap.", "check_against_measurements": "This method missed its check: for six elements, differences between mean shifts were 0.32 V off, where 0.25 was allowed and predicting no change gives 0.44. That supports a large change's direction, and not its size. The other quantities are unchecked. No measured shift was compared for Pr. No measured shift was compared for W.", "limits": "There is no silicon channel, gate metal or fixed charge, and the layer was put at the interface by hand. The potentials have no explicit long-range electrostatics. PET-MAD's energies favour large dipoles more than r²SCAN's do, so it probably exaggerates differences between layers. The slab's free faces can set its gap. The melt's height is fixed by an assumed volume for each oxide, which the added thickness mostly repeats.", "note": "This is one small glass. Its step scatters from glass to glass by 0.6 to 1.2 V, depending on the layer, so only the mean of many is a prediction. A state's shares are as our DFT code divides it among the atoms, and another division would give other shares.", "caution": "Some of these results are doubtful; see the notes after them.", "zero_of_the_shifts": "The blank only adds HfO₂ to HfO₂, which should shift nothing, yet its vacuum step lies 0.26 ± 0.05 V from that of the stack with no layer, for an unknown cause. So the zero of these shifts is unsure by about that much, and those from the blank were mostly more negative than the measured ones.", "threshold_shift_of_all_cells_V": {"mean": -0.408, "standard_error": 0.081, "cells": 127, "mean_from_the_stack_with_no_layer": -0.145}, "r2SCAN": {"vacuum_step_hafnia_less_silica_eV": -1.345, "slab_gap_eV": 2.697, "highest_filled_state_shares": {"Si": 0.0, "O": 0.96, "Hf": 0.04, "Pr": 0.0, "W": 0.0}, "lowest_empty_state_shares": {"Si": 0.02, "O": 0.38, "Hf": 0.0, "Pr": 0.0, "W": 0.59}, "threshold_shift_V": -0.737, "largest_force_left_eV_per_angstrom": 0.116, "dopants": {"Pr": {"effective_coordination_number": 6.63, "oxygen_bond_angstrom": 2.459, "share_of_its_oxygens_on_Si": 0.19, "share_of_its_oxygens_on_Hf": 0.57}, "W": {"effective_coordination_number": 4.22, "oxygen_bond_angstrom": 1.824, "share_of_its_oxygens_on_Si": 0.29, "share_of_its_oxygens_on_Hf": 0.24}}, "Si_O_Si_bridges": 44, "oxygens_on_one_Si": 8, "O_O_bonds": 0}, "structure_from_the_learned_potentials": {"cell_angstrom": [10.5, 10.5, 30.0], "elements": "Si Si Si O O Si O Si O O O O O Si O Si O Si O O O Si O O Si O O O O O Si Si Si O Si Si O Si O O O O Si O Si O O O O O Si Si O O O Si Si O O O Si O O Si O O O O O O O O Hf O O O Hf O O O O O O O O O O O Hf Hf O O O O Hf O Hf Hf Hf Hf Hf O O O O Hf O Hf O Hf Hf O O O O Hf O O Hf O Hf Hf Hf O O Hf Hf O Hf Hf O O O O Hf O O O O O O O O O O Pr W O Pr O O O W O O O Pr O O O W O O Pr O O O W O O", "tags": "10000010011110101010001000001111110011000001101000111111111011110110100012221221221222211111122111212121121212221121112221122111221221211122122111111111111111111111111111", "positions_angstrom": [[4.114, 5.937, 11.93], [4.351, 6.326, 8.812], [2.448, 8.462, 7.963], [2.838, 4.144, 6.123], [7.627, 9.33, 5.265], [5.653, 1.527, 7.713], [5.095, 0.801, 9.052], [7.677, 0.293, 5.96], [6.146, 0.677, 6.393], [2.38, 9.697, 12.838], [10.204, 7.851, 12.972], [3.519, 8.411, 17.096], [7.647, 8.258, 12.199], [7.079, 5.138, 6.066], [8.632, 1.687, 12.542], [1.261, 4.443, 6.373], [1.929, 3.694, 10.251], [0.442, 7.311, 6.314], [6.81, 0.649, 14.1], [1.574, 8.473, 6.58], [0.241, 3.421, 5.572], [9.214, 2.897, 5.888], [7.913, 6.276, 9.892], [8.537, 1.519, 5.229], [8.112, 7.9, 5.896], [5.745, 7.101, 8.654], [7.882, 7.853, 7.516], [10.353, 6.924, 7.765], [9.73, 4.227, 9.961], [0.332, 1.997, 11.135], [0.246, 7.39, 9.32], [9.531, 1.101, 11.324], [9.039, 7.501, 11.836], [0.949, 6.107, 10.013], [7.291, 6.694, 8.506], [4.309, 4.074, 6.802], [6.917, 3.419, 13.457], [7.66, 2.007, 13.848], [3.362, 9.729, 8.311], [4.557, 2.524, 7.114], [8.149, 4.062, 5.504], [8.451, 0.153, 7.378], [8.473, 1.536, 8.246], [10.233, 10.219, 11.968], [3.772, 0.08, 9.603], [7.405, 5.312, 7.657], [1.382, 8.518, 9.191], [3.285, 7.091, 7.878], [7.002, 2.208, 8.316], [9.685, 7.836, 5.461], [3.789, 8.992, 12.316], [8.53, 5.002, 10.699], [9.661, 7.964, 10.382], [3.888, 6.151, 10.342], [7.37, 3.922, 10.944], [6.24, 3.969, 12.101], [1.887, 2.23, 10.931], [8.876, 1.086, 9.816], [8.999, 5.861, 11.999], [4.376, 4.826, 8.236], [3.722, 3.203, 12.941], [8.363, 8.9, 14.592], [2.543, 2.24, 12.394], [0.775, 4.571, 9.558], [0.984, 4.418, 7.993], [2.613, 1.123, 10.01], [4.049, 9.54, 10.823], [9.368, 2.627, 7.486], [4.133, 2.685, 14.383], [7.318, 6.586, 5.331], [1.026, 5.926, 5.735], [5.529, 4.662, 5.876], [1.342, 9.891, 20.713], [3.802, 6.423, 22.948], [6.289, 1.177, 24.707], [3.802, 9.923, 22.95], [9.172, 4.584, 19.124], [6.332, 6.424, 22.751], [1.085, 6.419, 22.772], [5.256, 6.654, 18.893], [6.288, 4.675, 24.705], [3.49, 1.17, 24.768], [10.47, 2.944, 19.093], [8.729, 8.171, 24.771], [1.044, 4.67, 24.728], [6.289, 8.18, 24.701], [9.059, 2.916, 22.956], [0.509, 8.141, 17.473], [6.63, 9.886, 20.55], [3.925, 1.096, 19.53], [7.622, 4.827, 20.341], [2.381, 4.636, 20.354], [6.455, 6.943, 14.308], [6.331, 9.93, 22.747], [2.341, 6.421, 24.351], [10.441, 10.008, 19.287], [1.235, 6.424, 20.574], [9.322, 8.296, 19.063], [10.176, 1.168, 23.251], [9.188, 1.179, 19.51], [7.582, 9.922, 24.335], [1.546, 8.305, 14.88], [1.086, 9.922, 22.77], [5.193, 9.952, 19.152], [5.238, 4.676, 21.125], [2.341, 2.919, 24.351], [8.23, 4.891, 17.396], [10.174, 4.668, 23.253], [7.666, 7.98, 20.336], [7.582, 6.421, 24.338], [2.341, 9.921, 24.352], [9.058, 9.919, 22.954], [5.17, 8.177, 21.071], [5.037, 2.809, 19.126], [6.334, 2.92, 22.748], [1.318, 2.988, 20.692], [0.992, 3.411, 16.379], [10.435, 1.232, 21.134], [7.582, 2.918, 24.337], [3.489, 8.171, 24.767], [4.92, 4.673, 23.232], [6.302, 6.408, 20.65], [7.025, 3.159, 16.929], [1.086, 2.915, 22.769], [3.804, 2.922, 22.952], [3.81, 8.255, 19.354], [6.424, 2.958, 20.573], [2.482, 8.144, 20.92], [4.919, 8.174, 23.229], [4.922, 1.173, 23.231], [5.19, 1.167, 21.114], [1.045, 8.172, 24.728], [8.728, 4.668, 24.769], [9.93, 1.176, 17.367], [10.175, 8.171, 23.253], [2.408, 2.405, 18.622], [2.68, 9.978, 19.148], [10.458, 8.164, 21.06], [1.046, 1.172, 24.728], [8.732, 1.167, 24.77], [10.422, 4.61, 21.113], [9.059, 6.42, 22.959], [3.488, 4.672, 24.766], [2.487, 1.263, 20.946], [7.665, 1.217, 20.878], [3.612, 4.715, 18.235], [0.617, 9.39, 13.433], [6.064, 9.104, 15.66], [4.545, 0.641, 15.279], [3.274, 4.787, 12.717], [8.183, 2.399, 15.362], [7.976, 10.133, 18.937], [1.105, 1.961, 17.269], [5.585, 4.485, 16.811], [7.82, 2.725, 18.827], [5.679, 5.507, 12.152], [8.04, 10.363, 16.396], [2.187, 0.899, 16.362], [2.453, 6.761, 18.859], [2.268, 5.943, 16.373], [1.952, 7.662, 16.567], [5.012, 9.452, 13.267], [0.015, 10.473, 14.613], [6.604, 6.683, 16.746], [8.246, 8.031, 17.418], [6.082, 1.371, 16.789], [4.952, 3.025, 11.834], [6.739, 8.627, 13.943], [3.692, 7.393, 12.514], [10.127, 6.351, 19.204]]}, "structure_after_r2SCAN": {"cell_angstrom": [10.5, 10.5, 30.0], "elements": "Si Si Si O O Si O Si O O O O O Si O Si O Si O O O Si O O Si O O O O O Si Si Si O Si Si O Si O O O O Si O Si O O O O O Si Si O O O Si Si O O O Si O O Si O O O O O O O O Hf O O O Hf O O O O O O O O O O O Hf Hf O O O O Hf O Hf Hf Hf Hf Hf O O O O Hf O Hf O Hf Hf O O O O Hf O O Hf O Hf Hf Hf O O Hf Hf O Hf Hf O O O O Hf O O O O O O O O O O Pr W O Pr O O O W O O O Pr O O O W O O Pr O O O W O O", "tags": "10000010011110101010001000001111110011000001101000111111111011110110100012221221221222211111122111212121121212221121112221122111221221211122122111111111111111111111111111", "positions_angstrom": [[4.168, 6.049, 11.944], [4.351, 6.326, 8.812], [2.448, 8.462, 7.963], [2.838, 4.144, 6.123], [7.627, 9.33, 5.265], [5.653, 1.527, 7.713], [5.199, 0.715, 9.018], [7.677, 0.293, 5.96], [6.146, 0.677, 6.393], [2.452, 9.825, 12.69], [10.36, 7.936, 12.896], [3.909, 8.858, 16.689], [7.797, 8.477, 12.093], [7.079, 5.138, 6.066], [8.86, 1.952, 12.423], [1.261, 4.443, 6.373], [2.049, 3.775, 10.221], [0.442, 7.311, 6.314], [7.053, 0.809, 13.916], [1.574, 8.473, 6.58], [0.241, 3.421, 5.572], [9.214, 2.897, 5.888], [8.003, 6.324, 9.851], [8.537, 1.519, 5.229], [8.112, 7.9, 5.896], [5.745, 7.101, 8.654], [7.882, 7.853, 7.516], [10.353, 6.924, 7.765], [9.81, 4.265, 10.043], [0.492, 1.955, 10.87], [0.269, 7.411, 9.298], [9.654, 1.193, 11.231], [9.15, 7.609, 11.812], [0.996, 6.15, 9.996], [7.291, 6.694, 8.506], [4.309, 4.074, 6.802], [6.992, 3.548, 13.376], [7.859, 2.207, 13.695], [3.362, 9.729, 8.311], [4.557, 2.524, 7.114], [8.149, 4.062, 5.504], [8.451, 0.153, 7.378], [8.473, 1.536, 8.246], [10.28, 10.322, 11.939], [3.862, 0.057, 9.584], [7.405, 5.312, 7.657], [1.392, 8.546, 9.18], [3.285, 7.091, 7.878], [7.002, 2.208, 8.316], [9.685, 7.836, 5.461], [3.895, 9.103, 12.307], [8.59, 5.078, 10.711], [9.708, 8.028, 10.338], [3.902, 6.218, 10.354], [7.396, 4.022, 10.887], [6.269, 4.087, 12.039], [2.034, 2.3, 10.876], [8.887, 1.11, 9.795], [9.014, 5.979, 12.005], [4.376, 4.826, 8.236], [3.769, 3.318, 12.929], [8.637, 9.147, 14.402], [2.571, 2.368, 12.385], [0.836, 4.606, 9.566], [0.984, 4.418, 7.993], [2.831, 1.202, 10.017], [4.184, 9.522, 10.782], [9.368, 2.627, 7.486], [4.257, 2.79, 14.336], [7.318, 6.586, 5.331], [1.026, 5.926, 5.735], [5.529, 4.662, 5.876], [1.889, 10.383, 20.366], [4.332, 6.905, 22.6], [6.819, 1.659, 24.36], [4.332, 10.405, 22.602], [9.66, 5.023, 18.733], [6.861, 6.906, 22.403], [1.614, 6.901, 22.424], [5.764, 7.114, 18.53], [6.818, 5.157, 24.357], [4.019, 1.652, 24.42], [10.997, 3.403, 18.709], [9.259, 8.653, 24.423], [1.573, 5.152, 24.38], [6.819, 8.662, 24.353], [9.588, 3.398, 22.608], [0.979, 8.577, 17.307], [7.135, 10.349, 20.225], [4.466, 1.596, 19.135], [8.137, 5.317, 19.977], [2.9, 5.129, 20.03], [6.617, 7.279, 14.146], [6.861, 10.412, 22.399], [2.87, 6.903, 24.003], [10.96, 10.496, 18.989], [1.728, 6.885, 20.238], [9.838, 8.76, 18.779], [10.706, 1.65, 22.903], [9.69, 1.639, 19.209], [8.112, 10.404, 23.988], [1.75, 8.46, 14.724], [1.615, 10.404, 22.422], [5.709, 10.41, 18.816], [5.762, 5.15, 20.781], [2.87, 3.401, 24.003], [8.661, 5.254, 17.046], [10.703, 5.15, 22.906], [8.173, 8.45, 20.063], [8.111, 6.903, 23.99], [2.87, 10.403, 24.004], [9.588, 10.401, 22.606], [5.669, 8.643, 20.723], [5.611, 3.314, 18.751], [6.863, 3.402, 22.4], [1.838, 3.473, 20.341], [1.399, 3.645, 15.847], [10.971, 1.741, 20.795], [8.111, 3.4, 23.989], [4.019, 8.653, 24.419], [5.45, 5.155, 22.884], [6.82, 6.883, 20.311], [7.314, 3.483, 16.728], [1.616, 3.397, 22.421], [4.334, 3.404, 22.604], [4.326, 8.735, 19.014], [6.952, 3.44, 20.253], [3.003, 8.614, 20.564], [5.449, 8.656, 22.882], [5.451, 1.655, 22.883], [5.699, 1.661, 20.744], [1.575, 8.654, 24.38], [9.257, 5.15, 24.421], [10.322, 1.611, 17.08], [10.704, 8.653, 22.905], [2.927, 2.91, 18.2], [3.221, 10.459, 18.802], [10.989, 8.63, 20.723], [1.575, 1.654, 24.38], [9.261, 1.649, 24.422], [10.945, 5.062, 20.771], [9.589, 6.902, 22.611], [4.018, 5.154, 24.418], [3.027, 1.763, 20.557], [8.184, 1.668, 20.585], [4.102, 5.171, 17.91], [0.727, 9.517, 13.368], [6.425, 9.392, 15.586], [4.801, 0.761, 15.242], [3.332, 4.906, 12.74], [8.448, 2.613, 15.173], [8.488, 10.577, 18.644], [1.517, 2.352, 16.941], [5.997, 4.899, 16.491], [8.318, 3.166, 18.556], [5.738, 5.625, 12.135], [8.426, 10.706, 16.174], [2.54, 1.145, 16.156], [2.937, 7.26, 18.491], [2.671, 6.217, 16.197], [2.362, 7.954, 16.394], [5.094, 9.666, 13.25], [0.237, 10.655, 14.563], [7.124, 7.026, 16.46], [8.753, 8.445, 17.171], [6.377, 1.71, 16.631], [4.975, 3.154, 11.783], [6.966, 8.967, 13.806], [3.813, 7.514, 12.547], [10.599, 6.779, 18.902]]}, "notes_on_the_results": {"known_limit": "Where our DFT code holds a lanthanide's 4f shell in the core, it uses pslibrary's PAW files with an added f projector. That projector was set by agreement with VASP, so a repeat in VASP isn't wholly independent. "}, "run_times": ["melt and quench of 2 cells with the learned potential PET-MAD, 64 runs (170 atoms): 2,576 to 5,684 s each on 4 vCPUs (AMD EPYC, Intel Xeon).", "r²SCAN relaxation in our DFT code, 128 runs (170 atoms): 158 to 1,750 s each on 16 vCPUs (AMD EPYC, Intel Xeon).", "HSE06 single point in our DFT code, 4 runs (170 atoms): 580 to 999 s each on 16 vCPUs (AMD EPYC, Intel Xeon)."]}